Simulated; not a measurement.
{"formula": "RbK2Tl3I6", "space_group": "C2/m", "property": "spin–orbit splittings at the band edges", "method": {"name": "r²SCAN with spin–orbit coupling", "program": "dft", "known_error": "In our tests on 11 semiconductors with no atom heavier than tellurium, r²SCAN's split-off energies were typically 5% under the measured ones (in Carrier and Wei, arXiv:cond-mat/0403409), while its gaps are usually too narrow, and its spin splittings have had only one test against measurement (Sakano et al., arXiv:1205.3005)."}, "notes": ["The bands, and so the gap, were made self-consistent with spin–orbit coupling, with no atom moved.", "The crystal has an inversion, which with time reversal keeps every level twofold, so no band's spins are split.", "Coordinates of k are in the reciprocal axes of the conventional cell.", "The remaining notes are on the crystal's structure and ground state.", "Without spin–orbit coupling, the gap in r²SCAN+rVV10 of a halide of Tl or Pb is typically about 10% too narrow.", "With spin–orbit coupling a gap in r²SCAN+rVV10 is usually too narrow, so it needn't be nearer the real one than the gap without."], "values": {"r²SCAN_gap_without_the_coupling_eV": 3.44, "r²SCAN_gap_with_the_coupling_eV": 3.04, "valence_top_at": "zone-boundary point k = (1, 0, −0.5)", "conduction_bottom_at": "zone-boundary point k = (1, 0, −0.5)", "valence_spin_splitting_meV": 0, "valence_spin_splitting_coefficient_α_eV_Å": 0, "conduction_spin_splitting_meV": 0, "conduction_spin_splitting_coefficient_α_eV_Å": 0}, "structure": {"cell": {"a": 21.715, "b": 4.965, "c": 9.985, "beta": 103.53}, "sites": [["Rb", "2a", 0, 0, 0], ["K", "4i", 0.3321, 0, 0.6644], ["Tl", "2c", 0, 0, 0.5], ["Tl", "4i", 0.3346, 0, 0.1674], ["I", "4i", 0.1667, 0, 0.5841], ["I", "4i", 0.1707, 0, 0.0873], ["I", "4i", 0.4978, 0, 0.7414]], "relaxed_in": "r²SCAN+rVV10", "starting_structure": "a calculated one from the Alexandria database"}, "ground_state": {"method": "r²SCAN+rVV10", "program": "dft", "energy_above_hull_meV_per_atom": 17, "magnetic_order": "none"}, "notes_on_the_results": {"notes": ["Without the coupling, the valence edge at the zone-boundary point k = (1, 0, −0.5) has three levels within 215 meV. With it, the second pair of levels there lies 227 meV lower than the first, and the third 237 meV lower. The closest fit to one threefold level has a split-off energy of 14 meV. That doesn't count as a value, since the fit misses one of the levels by 13 meV.", "Without the coupling, the conduction edge isn't a threefold level that lies clear of the other bands, so it gets no split-off energy."]}, "run_times": {"this_property": ["r²SCAN single point (12 atoms, 24 k-points): 11 s on 4 vCPUs (Intel Xeon).", "r²SCAN single point (12 atoms, 96 k-points): 14 s on 16 vCPUs (Intel Xeon).", "r²SCAN single point with band energies (12 atoms, 24 k-points, bands at 61 k-points): 14 s on 16 vCPUs (Intel Xeon).", "r²SCAN single point with band energies (12 atoms, 24 k-points, bands at 18 k-points): 24 s on 4 vCPUs (Intel Xeon).", "r²SCAN+SOC single point with band energies (12 atoms, 24 k-points, with a search for the band edges over many further k-points): 16 s on 16 vCPUs (AMD EPYC).", "Together these used 14 vCPU-minutes."]}}